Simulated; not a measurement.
{"formula": "NbPd6Te", "space_group": "P4/mmm", "property": "Bader charges", "method": {"name": "r²SCAN, with Bader's analysis of the density", "program": "our DFT code", "known_error": "In our tests on over 100 crystals, our DFT code's and VASP's mean charges of an element differed by 0.01 e in the median, and by about 0.3 e at most, in perchlorates, where our DFT code's match a calculation with all the electrons."}, "notes": ["Sites are numbered by element in the order of the structure's list, and are given only where an element's atoms differ by 0.05 e or more.", "A Bader charge is not an oxidation state: in a salt it's usually smaller, and in an alloy it also counts how the atoms share the space.", "Our own script averages the atoms' charges, and gives any maximum of the density on a bond between two like atoms of a non-metal or metalloid to those atoms.", "Electrons between the atoms, as in an electride, count as an atom's unless the density has a maximum there.", "The values leave out spin–orbit coupling."], "values": {"mean_charges_e": {"Nb": 1.56, "Pd": -0.27, "Te": 0.08}, "charges_of_unlike_sites_e": {"Pd1": -0.38, "Pd2": -0.13, "Pd3": -0.28}, "mean_basin_volumes_Å3": {"Nb": 12.5, "Pd": 16.0, "Te": 20.7}}, "structure": {"cell": {"a": 3.974, "c": 8.196}, "sites": [["Nb", "1a", 0, 0, 0], ["Pd", "1c", 0.5, 0.5, 0], ["Pd", "1d", 0.5, 0.5, 0.5], ["Pd", "4i", 0, 0.5, 0.2291], ["Te", "1b", 0, 0, 0.5]], "relaxed_in": "r²SCAN", "starting_structure": "a calculated one from the Alexandria database"}, "ground_state": {"method": "r²SCAN", "program": "our DFT code", "energy_above_hull_meV_per_atom": 49, "magnetic_order": "none"}, "run_times": {"this_property": ["Our DFT code, r²SCAN single point with Bader charges (8 atoms, 648 k-points): 19 s on 4 vCPUs (AMD EPYC)."]}}